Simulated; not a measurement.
{"formula": "La4Y3Mg", "space_group": "P4/mmm", "property": "plasma frequency and Fermi velocity", "method": {"name": "r²SCAN", "program": "The DFT code and BoltzTraP2 26.3.1", "known_error": "In our tests on 28 metals, its plasma frequencies missed the measured ones by 13% in the median and were mostly too high, most of all in the magnets Fe and FeSn, at 1.7 and 2.6 times the measured."}, "notes": ["BoltzTraP2 interpolated the bands from 507 irreducible k-points. The sums over the Fermi surface are at 300 K, without spin–orbit coupling. The plasma frequency is Drude's, unscreened. All electrons are taken to have one mean free path λ, which isn't calculated. Correlations that make electrons heavier are left out.", "These are the figures of the magnetic order that is given, and can change much with that order.", "The remaining notes are on the crystal's structure and ground state.", "r²SCAN can give a metal moments that are too large, or that the real one lacks, and can choose the wrong order."], "values": {"plasma_frequency_eV": 2.7, "rms_fermi_velocity_1e5_m_per_s": 3.21, "resistivity_times_mean_free_path_1e-16_ohm_m2": 23.4, "lowest_plasma_frequency_eV": 1.26, "highest_plasma_frequency_eV": 3.19, "resistivity_times_mean_free_path_along_best_axis_1e-16_ohm_m2": 16.9, "resistivity_times_mean_free_path_along_worst_axis_1e-16_ohm_m2": 97.1, "spin_polarisation_of_current_percent": 11}, "structure": {"cell": {"a": 3.82, "c": 19.217}, "sites": [["La", "2g", 0, 0, 0.1332], ["La", "2g", 0, 0, 0.3887], ["Y", "1c", 0.5, 0.5, 0], ["Y", "2h", 0.5, 0.5, 0.2591], ["Mg", "1d", 0.5, 0.5, 0.5]], "relaxed_in": "r²SCAN", "starting_structure": "a calculated one from the Alexandria database"}, "ground_state": {"method": "r²SCAN", "program": "dft", "energy_above_hull_meV_per_atom": 35, "magnetic_order": "ferromagnetic"}, "notes_on_the_results": {"notes": ["The plasma frequency is 3.19 eV in the ab plane and 1.26 along c, with a root mean square of 2.70.", "The resistivity times λ is 16.9 × 10⁻¹⁶ Ω m² in the ab plane and 97.1 along c, with a harmonic mean of 23.4.", "The mean plasma frequency is 2.02 eV for the majority spin and 1.80 eV for the minority spin, which add in squares. In these sums the two spins have 0.60 and 0.35 states per eV and atom, with root-mean-square velocities of 3.02 and 3.53 × 10⁵ m/s. With one relaxation time, the current's spin polarisation is 11%, in favour of the majority spin."]}, "run_times": {"this_property": ["r²SCAN single point with band energies, 7 runs (8 atoms, 324 k-points, spin-polarised): from 24 s (bands at 44 k-points) to 46 s (bands at 320 k-points) on 16 vCPUs (AMD EPYC), summing to 4.1 min.", "BoltzTraP2, band interpolation and Boltzmann transport, 4 runs (8 atoms): from 4 s (18 bands, 44 irreducible k-points) to 7 s (19 bands, 507 irreducible k-points) on 4 vCPUs (AMD EPYC), summing to 21 s.", "Together these used 67 vCPU-minutes."]}}